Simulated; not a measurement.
{"property": "binding energies and charge levels of a defect pair", "host": "monoclinic HfO₂", "formula": "HfO2", "space_group": "P2_1/c", "defect": "Ba on a site of Hf next to S on a site of O", "symbol": "Ba_Hf–S_O", "method": "The defects' values and the gaps are calculated by DFT, and not measured. The main ones are the hybrid HSE06's, with PBE0's and r²SCAN's beside them where those were obtained. The program is the DFT code, a plane-wave PAW code, at 420 eV, with one mean-value k-point in each supercell. In every functional the cell is held at r²SCAN's lattice, and the host's sites and the distances between them are r²SCAN's. At each charge r²SCAN relaxed many starts in the small cell (sites, bonds made or broken, spins and random moves), and the best of those in the main cell. HSE06 then relaxed the best few at the charges that might be stable, with further starts where a carrier might settle on one atom. PBE0, whose gap is wider, relaxed HSE06's lowest states again. Charged cells have Kumagai and Oba's correction (Phys. Rev. B 89, 195205), by our own code, with the static permittivity. Band edges are the perfect crystal's in the same functional, a hybrid's from a coarse mesh plus r²SCAN's change to a fine one, and they aren't shifted to the measured gap. As a check of the size, r²SCAN's lowest structures were relaxed again in the large cell. There is no spin–orbit coupling, dispersion term or vibrational energy. Each run's spin is collinear and fixed. Open shells with no net spin were tried only on dangling bonds in a covalent crystal, or where some moments had turned over by themselves. Holes on separate anions were mostly tried only with parallel spins, so their net spin is undecided.", "known_error": "Against 60 measured levels of pairs, most of them in Si and none a deep one in an oxide, this method's HSE06 missed by 0.09 eV on average and by at most 0.42, so close levels or spins may be in the wrong order, and 14 of the 60 came out metastable or at or beyond a band's edge. Against 18 measured binding energies HSE06 missed by 0.21 eV on average and by at most 0.74, nearly always binding too strongly. Other functionals' values weren't checked against measurements. Levels in wide-gap oxides and nitrides are probably less sure, since they move with the share of exact exchange. The large cell moved about 95% of r²SCAN's levels and bindings by 0.09 eV or less, though it tends to move a layered host's further. Searching 61 defects again, with three times the random moves, found a lower state in HSE06 for 5 of them, by 0.2 to 0.5 eV, and at 7 of 183 stable charges.", "definitions": "The two parts are nearest neighbours of their kinds of site, and an interstitial lies beside its partner or on an atom beside it. A binding energy is the separate parts' energy less the pair's, so it's positive where they attract. At a fixed charge the parts share it in the cheapest way that their counted states allow, which may leave a hole (h⁺) or an electron (e⁻) to the crystal. At a given Fermi level each has its own stable charge, and electrons come and go at that level. A neutral defect is the lowest of its neutral state and its charged ones with their carriers given to the crystal, at the band's edge or self-trapped. Each charge has the lowest sites, shape and spin that were found for it, so a level may join states on unlike sites. Levels are thermodynamic. Stable charges, structures and unlabelled values are HSE06's. A level at or just beyond an edge is of a localised state, and may lie inside the real gap, above all where HSE06's is too narrow. Another functional's values are for the same charges, from its own valence band, and may lie outside its own gap. They're left out where no such state was obtained in it, or its lowest isn't counted. A state isn't counted if a carrier has over 30% of its weight spread on the far half of the atoms, so shallow, hydrogen-like levels are missing, and such a donor or acceptor shows as charged across the gap. Nor is one in which the host breaks down at an extreme charge, by joining its anions with more holes than the parts bring or by further atoms leaving their sites, though most that have a milder charge's shape do count, as do most pairs with v_O at +2. Such states weren't searched in full. A state's energy is its cell's less the perfect cell's, with its electrons exchanged at the valence band's top and no reservoir for its atoms. Its nearest atoms are in Å from its middle. An atom's moment is the spin in its share of the cell, which can be a neighbour's dangling bond's. A small v is a vacancy.", "notes_with_values_in_HSE06_unless_they_name_another_method": ["Some of these results are doubtful; see the notes after them."], "band_gap_eV": {"HSE06": 5.69, "PBE0": 6.45, "r2SCAN": 4.59}, "binding_energies": {"at_fixed_charge": [{"reaction": "Ba_Hf(0) + S_O(+4) → Ba_Hf–S_O(+4)", "doubt": "Undecided, since in HSE06 it would move by -0.3 eV with the rearranged states that aren't counted.", "binding_eV": {"HSE06": 4.05, "PBE0": 4.07, "r2SCAN": 4.03, "r2SCAN_in_the_large_cell": 4.04}}, {"reaction": "Ba_Hf(0) + S_O(+2) → Ba_Hf–S_O(+2)", "binding_eV": {"HSE06": 3.6, "PBE0": 3.6, "r2SCAN": 3.58, "r2SCAN_in_the_large_cell": 3.57}}, {"reaction": "Ba_Hf(-2) + S_O(+2) → Ba_Hf–S_O(0)", "binding_eV": {"HSE06": 2.12, "PBE0": 2.13, "r2SCAN": 2.1, "r2SCAN_in_the_large_cell": 2.12}}, {"reaction": "Ba_Hf(-2) + S_O(0) → Ba_Hf–S_O(-2)", "binding_eV": {"HSE06": 0.66, "PBE0": 0.66, "r2SCAN": 0.62, "r2SCAN_in_the_large_cell": 0.7}}], "by_fermi_level_in_HSE06": [{"fermi_level": "the host's own trapped hole's", "reaction": "Ba_Hf(+1) + S_O(+8) + 5 e⁻ → Ba_Hf–S_O(+4)", "doubt": "Undecided, since in HSE06 it would move by -1.5 eV with the rearranged states that aren't counted.", "binding_eV": {"HSE06": 0.99}}, {"fermi_level": "mid-gap", "reaction": "Ba_Hf(-2) + S_O(0) → Ba_Hf–S_O(-2)", "binding_eV": {"HSE06": 0.66}}, {"fermi_level": "the conduction band's bottom", "reaction": "Ba_Hf(-2) + S_O(-1) → Ba_Hf–S_O(-2) + e⁻", "binding_eV": {"HSE06": 0.54}}], "between_neutral_defects_in_HSE06": {"binding_eV": {"HSE06": 3.03}, "with_their_carriers_in_the_crystal": []}}, "stable_charges_in_HSE06": [4, 2, 0, -2], "charge_transition_levels": [{"transition": "(+4/+2)", "above_valence_band_eV": {"HSE06": 1.69, "PBE0": 2.07, "r2SCAN": 0.89, "r2SCAN_in_the_large_cell": 0.93}, "below_conduction_band_in_HSE06_eV": 4.0}, {"transition": "(+2/0)", "above_valence_band_eV": {"HSE06": 2.31, "PBE0": 2.69, "r2SCAN": 1.53, "r2SCAN_in_the_large_cell": 1.54}, "below_conduction_band_in_HSE06_eV": 3.38}, {"transition": "(0/-2)", "above_valence_band_eV": {"HSE06": 2.75, "PBE0": 3.14, "r2SCAN": 1.97, "r2SCAN_in_the_large_cell": 1.95}, "below_conduction_band_in_HSE06_eV": 2.93}], "levels_of_metastable_charges_between": [{"transition": "(+4/+3)", "above_valence_band_eV": {"HSE06": 2.35, "r2SCAN": 1.38}, "below_conduction_band_in_HSE06_eV": 3.34}, {"transition": "(+3/+2)", "above_valence_band_eV": {"HSE06": 1.03, "r2SCAN": 0.4}, "below_conduction_band_in_HSE06_eV": 4.66}, {"transition": "(+2/+1)", "above_valence_band_eV": {"HSE06": 3.16, "r2SCAN": 2.3}, "below_conduction_band_in_HSE06_eV": 2.53}, {"transition": "(+1/0)", "above_valence_band_eV": {"HSE06": 1.46, "r2SCAN": 0.76}, "below_conduction_band_in_HSE06_eV": 4.22}, {"transition": "(0/-1)", "above_valence_band_eV": {"HSE06": 3.18, "r2SCAN": 2.3}, "below_conduction_band_in_HSE06_eV": 2.5}, {"transition": "(-1/-2)", "above_valence_band_eV": {"HSE06": 2.33, "r2SCAN": 1.64}, "below_conduction_band_in_HSE06_eV": 3.36}], "parts_alone": {"Ba_Hf": {"stable_charges_in_HSE06": [1, 0, -2], "charge_transition_levels": [{"transition": "(+1/0)", "above_valence_band_eV": {"HSE06": 0.71, "r2SCAN": 0.14}, "below_conduction_band_in_HSE06_eV": 4.97}, {"transition": "(0/-2)", "above_valence_band_eV": {"HSE06": 1.57, "PBE0": 1.95, "r2SCAN": 0.79, "r2SCAN_in_the_large_cell": 0.81}, "below_conduction_band_in_HSE06_eV": 4.12}], "levels_of_metastable_charges_between": [{"transition": "(0/-1)", "above_valence_band_eV": {"HSE06": 1.62, "PBE0": 2.01, "r2SCAN": 0.71, "r2SCAN_in_the_large_cell": 0.7}, "below_conduction_band_in_HSE06_eV": 4.06}, {"transition": "(-1/-2)", "above_valence_band_eV": {"HSE06": 1.51, "PBE0": 1.89, "r2SCAN": 0.88, "r2SCAN_in_the_large_cell": 0.92}, "below_conduction_band_in_HSE06_eV": 4.18}]}, "S_O": {"stable_charges_in_HSE06": [8, 6, 4, 2, 0, -1], "charge_transition_levels": [{"transition": "(+8/+6)", "above_valence_band_eV": {"HSE06": 0.42, "PBE0": 0.8, "r2SCAN": -0.34, "r2SCAN_in_the_large_cell": -0.28}, "below_conduction_band_in_HSE06_eV": 5.27}, {"transition": "(+6/+4)", "above_valence_band_eV": {"HSE06": 1.02, "PBE0": 1.39, "r2SCAN": 0.22, "r2SCAN_in_the_large_cell": 0.23}, "below_conduction_band_in_HSE06_eV": 4.67}, {"transition": "(+4/+2)", "above_valence_band_eV": {"HSE06": 1.46, "PBE0": 1.84, "r2SCAN": 0.67, "r2SCAN_in_the_large_cell": 0.69}, "below_conduction_band_in_HSE06_eV": 4.22}, {"transition": "(+2/0)", "above_valence_band_eV": {"HSE06": 2.02, "PBE0": 2.41, "r2SCAN": 1.23, "r2SCAN_in_the_large_cell": 1.24}, "below_conduction_band_in_HSE06_eV": 3.66}, {"transition": "(0/-1)", "above_valence_band_eV": {"HSE06": 5.57, "PBE0": 5.98, "r2SCAN": 4.71}, "below_conduction_band_in_HSE06_eV": 0.12}], "levels_of_metastable_charges_between": [{"transition": "(+8/+7)", "above_valence_band_eV": {"HSE06": 1.33, "r2SCAN": 0.43}, "below_conduction_band_in_HSE06_eV": 4.35}, {"transition": "(+6/+5)", "above_valence_band_eV": {"HSE06": 1.72, "r2SCAN": 0.73}, "below_conduction_band_in_HSE06_eV": 3.97}, {"transition": "(+5/+4)", "above_valence_band_eV": {"HSE06": 0.32, "r2SCAN": -0.29}, "below_conduction_band_in_HSE06_eV": 5.37}, {"transition": "(+4/+3)", "above_valence_band_eV": {"HSE06": 2.04, "PBE0": 2.42, "r2SCAN": 1.09, "r2SCAN_in_the_large_cell": 1.15}, "below_conduction_band_in_HSE06_eV": 3.64}, {"transition": "(+3/+2)", "above_valence_band_eV": {"HSE06": 0.88, "PBE0": 1.25, "r2SCAN": 0.25, "r2SCAN_in_the_large_cell": 0.24}, "below_conduction_band_in_HSE06_eV": 4.8}, {"transition": "(+2/+1)", "above_valence_band_eV": {"HSE06": 2.51, "PBE0": 2.9, "r2SCAN": 1.58, "r2SCAN_in_the_large_cell": 1.61}, "below_conduction_band_in_HSE06_eV": 3.18}, {"transition": "(+1/0)", "above_valence_band_eV": {"HSE06": 1.54, "PBE0": 1.92, "r2SCAN": 0.88, "r2SCAN_in_the_large_cell": 0.87}, "below_conduction_band_in_HSE06_eV": 4.15}]}}, "states": [{"method": "HSE06", "charge": 4, "stable_for_fermi_levels_eV": [0.0, 1.69], "net_spin_μB": 0, "structure": "One S lies between the sites, with 3 O at 1.52 to 1.56 Å, 3 Hf at 2.79 to 2.90 Å and 1 Ba at 3.03 Å. One Ba lies 0.92 Å from a 7-fold site of Hf, with 9 O at 2.30 to 3.17 Å and 1 S at 3.03 Å. A 3-fold site of O is empty, 3.54 Å from the S and 1.24 Å from the Ba. Those two atoms are 3.03 Å apart.", "energy_eV": {"HSE06": 9432.908}, "of_which_Kumagai_Oba_correction_eV": 1.714, "nearest_atoms": ["S -0.34 -2.12 0.13", "Ba -0.41 0.89 -0.20", "O 0.01 -1.29 1.35", "O 0.43 -1.38 -0.97", "O 0.50 -3.42 0.20", "O 2.76 1.72 0.87", "O -1.81 1.82 -1.76", "Hf 2.10 2.99 -0.76", "Hf 1.71 0.53 2.17", "O -2.24 1.85 1.05", "O 1.06 1.90 -2.28", "O -2.06 -3.60 1.09", "O 0.23 1.81 2.48", "O -1.58 -3.60 -1.61", "O 0.17 3.66 -0.80", "O -2.62 -1.04 1.02", "Hf -1.62 -2.11 2.62", "Hf 2.31 -2.44 -0.76", "O -2.02 -0.95 -1.91", "Hf -3.14 -2.34 -0.60", "O 2.59 -0.93 0.75"], "next_state_found": {"method": "HSE06", "higher_by_eV": {"HSE06": 0.5}, "net_spin_μB": 0, "structure": "One Ba lies 0.90 Å from a 3-fold site of O, with 9 O at 2.37 to 3.18 Å, 1 Hf at 3.02 Å and 1 S at 3.11 Å. One S lies between the sites, with 3 O at 1.53 to 1.54 Å, 4 Hf at 2.67 to 3.17 Å and 1 Ba at 3.11 Å. A 7-fold site of Hf is empty, 1.19 Å from the Ba and 2.11 Å from the S. Those two atoms are 3.11 Å apart."}}, {"method": "HSE06", "charge": 3, "stable_for_fermi_levels_eV": null, "net_spin_μB": 1, "structure": "One S lies between the sites, with 3 O at 1.57 to 2.06 Å, 3 Hf at 2.50 to 3.16 Å and 1 Ba at 3.12 Å. One Ba lies 0.85 Å from a 7-fold site of Hf, with 9 O at 2.29 to 3.13 Å and 1 S at 3.12 Å. A 3-fold site of O is empty, 3.44 Å from the S and 1.32 Å from the Ba. Those two atoms are 3.12 Å apart. Its largest moments, in μB, are 0.42 on S, 0.21 on O and 0.11 on O.", "energy_eV": {"HSE06": 9435.256}, "of_which_Kumagai_Oba_correction_eV": 0.997}, {"method": "HSE06", "charge": 2, "stable_for_fermi_levels_eV": [1.69, 2.31], "net_spin_μB": 0, "structure": "One S lies between the sites, with 2 O at 1.62 to 1.63 Å, 3 Hf at 2.46 to 3.09 Å and 1 Ba at 3.12 Å. One Ba lies 0.82 Å from a 7-fold site of Hf, with 9 O at 2.30 to 3.17 Å and 1 S at 3.12 Å. A 3-fold site of O is empty, 3.40 Å from the S and 1.35 Å from the Ba. Those two atoms are 3.12 Å apart.", "energy_eV": {"HSE06": 9436.282}, "of_which_Kumagai_Oba_correction_eV": 0.488, "nearest_atoms": ["S 0.06 -2.03 0.64", "Ba -0.63 0.78 -0.52", "O -0.11 -0.68 1.51", "O 0.07 -1.53 -0.91", "O 2.61 1.76 0.69", "O 0.05 -3.19 2.59", "O -2.02 1.86 -2.00", "O 0.64 -4.09 -0.21", "Hf 1.91 3.00 -0.94", "Hf 1.54 0.59 1.99", "Hf 1.97 -2.50 -0.85", "O -2.39 1.86 0.84", "Hf -1.78 -2.09 2.31", "O 0.90 1.95 -2.49", "O 0.12 1.98 2.32", "O -0.01 3.68 -0.99", "O 2.45 -0.86 0.58", "O -2.26 -0.91 -2.08", "O -2.32 -3.58 0.85"], "next_state_found": {"method": "HSE06", "higher_by_eV": {"HSE06": 0.15}, "net_spin_μB": 0, "structure": "One S lies between the sites, with 2 O at 1.62 to 1.65 Å and 3 Hf at 2.42 to 2.97 Å. One Ba lies 0.68 Å from a 7-fold site of Hf, with 9 O at 2.34 to 3.32 Å and 1 S at 3.24 Å. A 3-fold site of O is empty, 3.69 Å from the S and 1.43 Å from the Ba. Those two atoms are 3.24 Å apart."}}, {"method": "HSE06", "charge": 1, "stable_for_fermi_levels_eV": null, "net_spin_μB": 1, "structure": "One S lies between the sites, with 2 O at 1.65 to 2.03 Å, 3 Hf at 2.48 to 3.22 Å and 1 Ba at 2.82 Å. One Ba lies 0.34 Å from a 7-fold site of Hf, with 7 O at 2.32 to 3.36 Å and 1 S at 2.82 Å. A 3-fold site of O is empty, 1.67 Å from the S and 2.12 Å from the Ba. Those two atoms are 2.82 Å apart. Its largest moments, in μB, are 0.49 on S, 0.18 on O and 0.12 on O.", "energy_eV": {"HSE06": 9439.438}, "of_which_Kumagai_Oba_correction_eV": 0.157}, {"method": "HSE06", "charge": 0, "stable_for_fermi_levels_eV": [2.31, 2.75], "net_spin_μB": 0, "structure": "One Ba lies on a 7-fold site of Hf, with 6 O at 2.31 to 2.61 Å and 1 S at 2.72 Å. One S lies between the sites, with 1 O at 1.66 Å, 4 Hf at 2.42 to 3.10 Å and 1 Ba at 2.72 Å. A 3-fold site of O is empty, 2.06 Å from the Ba and 1.28 Å from the S. Those two atoms are 2.72 Å apart.", "energy_eV": {"HSE06": 9440.9}, "of_which_Kumagai_Oba_correction_eV": 0, "nearest_atoms": ["Ba -0.63 -1.41 0.10", "S 0.21 1.15 0.39", "O 0.81 2.70 0.42", "Hf -0.36 1.01 -2.47", "O 1.48 -2.24 0.54", "O -1.61 -2.93 -1.42", "Hf 2.54 1.29 -0.26", "O -2.01 -2.96 1.47", "O 1.48 1.92 -2.03", "O -1.93 -0.06 -1.60", "O 0.01 -0.74 2.52", "O -2.47 -0.02 1.32", "O 0.82 -0.60 -2.97", "O -1.85 2.48 1.42", "O -1.44 2.57 -1.25", "Hf -1.16 0.87 2.83", "O 0.54 2.02 3.12"], "next_state_found": {"method": "HSE06", "higher_by_eV": {"HSE06": 0.23}, "net_spin_μB": 0, "structure": "One S lies between the sites, with 1 O at 1.69 Å, 3 Hf at 2.51 to 2.61 Å and 1 Ba at 3.20 Å. One Ba lies on a 7-fold site of Hf, with 6 O at 2.34 to 2.58 Å and 1 S at 3.20 Å. A 3-fold site of O is empty, 1.33 Å from the S and 2.13 Å from the Ba. Those two atoms are 3.20 Å apart."}}, {"method": "HSE06", "charge": -1, "stable_for_fermi_levels_eV": null, "net_spin_μB": 1, "structure": "One Ba lies on a 7-fold site of Hf, with 6 O at 2.34 to 2.60 Å and 1 S at 2.97 Å. One S lies between the sites, with 6 O at 2.32 to 2.94 Å, 3 Hf at 2.45 to 2.71 Å and 1 Ba at 2.97 Å. A 3-fold site of O is empty, 2.18 Å from the Ba and 1.09 Å from the S. Those two atoms are 2.97 Å apart. Its largest moments, in μB, are 0.56 on S and 0.29 on O.", "energy_eV": {"HSE06": 9444.082}, "of_which_Kumagai_Oba_correction_eV": 0.04}, {"method": "HSE06", "charge": -2, "stable_for_fermi_levels_eV": [2.75, 5.69], "net_spin_μB": 0, "structure": "One Ba lies on a 7-fold site of Hf, with 6 O at 2.35 to 2.64 Å and 1 S at 2.85 Å. One S lies 0.98 Å from a 3-fold site of O, with 3 Hf at 2.40 to 2.75 Å, 8 O at 2.63 to 3.05 Å and 1 Ba at 2.85 Å. Those two atoms are 2.85 Å apart.", "energy_eV": {"HSE06": 9446.409}, "of_which_Kumagai_Oba_correction_eV": 0.25, "nearest_atoms": ["Ba -0.18 -0.17 -1.40", "S 0.18 0.17 1.40", "O 1.92 -1.11 -0.96", "O 0.90 1.82 -2.06", "O -1.13 -1.71 -2.97", "Hf -0.91 2.31 1.36", "Hf 2.45 -0.59 0.91", "O -1.60 -1.81 -0.06", "O -1.54 1.13 -3.13", "O 1.22 -2.24 1.48", "O -2.03 1.27 -0.20", "O -0.21 1.83 3.51", "Hf -1.10 0.01 3.84", "O -1.84 -1.52 2.52", "O -2.40 1.05 2.35", "O 2.90 0.99 2.29"]}, {"method": "HSE06", "charge": -3, "stable_for_fermi_levels_eV": null, "net_spin_μB": 1, "structure": "One Ba lies on a 7-fold site of Hf, with 6 O at 2.34 to 2.63 Å and 1 S at 2.86 Å. One S lies 0.99 Å from a 3-fold site of O, with 3 Hf at 2.40 to 2.75 Å, 8 O at 2.62 to 3.06 Å and 1 Ba at 2.86 Å. Those two atoms are 2.86 Å apart. Its largest moments, in μB, are 0.35 on Hf.", "energy_eV": {"HSE06": 9452.174}, "of_which_Kumagai_Oba_correction_eV": 0.589}, {"method": "HSE06", "charge": -4, "stable_for_fermi_levels_eV": null, "net_spin_μB": 0, "structure": "One S lies 0.98 Å from a 3-fold site of O, with 3 Hf at 2.41 to 2.77 Å, 8 O at 2.61 to 3.08 Å and 1 Ba at 2.86 Å. One Ba lies on a 7-fold site of Hf, with 6 O at 2.34 to 2.64 Å and 1 S at 2.86 Å. Those two atoms are 2.86 Å apart.", "energy_eV": {"HSE06": 9458.222}, "of_which_Kumagai_Oba_correction_eV": 1.073}, {"method": "HSE06", "charge": -5, "stable_for_fermi_levels_eV": null, "net_spin_μB": 1, "structure": "One Ba lies on a 7-fold site of Hf, with 6 O at 2.34 to 2.66 Å and 1 S at 2.88 Å. One S lies between the sites, with 3 Hf at 2.41 to 2.72 Å, 8 O at 2.65 to 3.07 Å and 1 Ba at 2.88 Å. A 3-fold site of O is empty, 2.18 Å from the Ba and 1.05 Å from the S. Those two atoms are 2.88 Å apart. Its largest moments, in μB, are 0.34 on Hf.", "energy_eV": {"HSE06": 9464.514}, "of_which_Kumagai_Oba_correction_eV": 1.76}, {"method": "HSE06", "charge": -6, "stable_for_fermi_levels_eV": null, "net_spin_μB": 0, "structure": "One Ba lies on a 7-fold site of Hf, with 6 O at 2.34 to 2.67 Å and 1 S at 2.86 Å. One S lies between the sites, with 3 Hf at 2.41 to 2.72 Å, 8 O at 2.64 to 3.07 Å and 1 Ba at 2.86 Å. A 3-fold site of O is empty, 2.18 Å from the Ba and 1.05 Å from the S. Those two atoms are 2.86 Å apart.", "energy_eV": {"HSE06": 9470.829}, "of_which_Kumagai_Oba_correction_eV": 2.564}], "search": {"charges_tried": [-6, -5, -4, -3, -2, -1, 0, 1, 2, 3, 4, 5, 6], "r2SCAN_relaxations_in_the_small_cell": 850, "r2SCAN_relaxations_in_the_main_cell": 89, "HSE06_relaxations": 35}, "host_crystal": {"lattice": "relaxed in r²SCAN", "primitive_cell_Å": ["5.1140 0.0000 -0.0063", "0.0000 5.1815 0.0000", "-0.8642 0.0000 5.2243"], "atoms_Å": ["Hf 0.8923 0.2168 1.5230", "Hf 3.3574 4.9648 3.6950", "Hf 3.7896 2.8075 1.0828", "Hf 0.4602 2.3740 4.1351", "O -0.1845 3.8465 2.7241", "O 4.4343 1.3350 2.4938", "O 4.0022 1.2557 5.1060", "O 0.2476 3.9258 0.1120", "O 1.6318 0.8613 3.4243", "O 2.6180 4.3202 1.7937", "O 2.1859 3.4521 4.4058", "O 2.0639 1.7294 0.8121"], "static_permittivity_in_r2SCAN_xx_yy_zz": [19.8, 18.3, 15.0], "supercells": {"small": {"atoms": 96, "nearest_image_Å": 10.6}, "main": {"atoms": 144, "nearest_image_Å": 12.4, "matrix": [[-1, 2, -1], [1, 2, 1], [2, -1, -1]], "k_point": [0.23, -0.23, -0.208]}, "large": {"atoms": 288, "nearest_image_Å": 15.9}}}, "notes_on_the_results": {"notes_with_values_in_HSE06_unless_they_name_another_method": ["Ba_Hf–S_O(+4) fits a point charge poorly, so its correction may be off by 0.2 eV, by a rough estimate.", "Ba_Hf(+1) has more of the host's atoms off their sites than at -2, so its further carriers may be held by the rearranged host as much as by the defect.", "Ba_Hf(+1) wasn't searched in full, and its shape wasn't carried to further charges or to pairs, so a pair's binding against it may be too weak.", "Ba_Hf(0) has more of the host's atoms off their sites than at -2, so its further carriers may be held by the rearranged host as much as by the defect.", "Ba_Hf(+2) has a state in which atoms of the host have joined or left their sites to take the further holes, which isn't counted. It would lie under the less positive charges for a Fermi level below 0.75 eV.", "S_O(+8) moves, in r²SCAN, by -0.21 eV in the large cell, so its energy isn't converged with the size.", "S_O(+8) has a charge correction of 6.5 eV, so its energy is less sure.", "S_O(+8) fits a point charge poorly, so its correction may be off by 0.3 eV, by a rough estimate.", "S_O(+6) has more of the host's atoms off their sites than at 0, so its further carriers may be held by the rearranged host as much as by the defect.", "S_O(+6) has a charge correction of 3.7 eV, so its energy is less sure.", "S_O(+6) fits a point charge poorly, so its correction may be off by 0.2 eV, by a rough estimate.", "S_O(+6) has a state in which atoms of the host have joined or left their sites, which isn't counted, whether the host or a guest holds the further holes. It would lie under the less positive charges for a Fermi level below 1.60 eV. The state that is given lies 1.44 eV above it.", "In HSE06 the host traps a hole by itself, 0.10 eV from the band's edge, so a further one that a defect holds no more than 0.05 eV deeper isn't counted."]}, "run_times": ["search of many r²SCAN relaxations, four at a time, in the small cell, 16 runs (96 atoms): 1,900 to 4,820 s each on 16 vCPUs (AMD EPYC).", "r²SCAN relaxation, in the main cell, 98 runs: 79 to 615 s each on 8 vCPUs (AMD EPYC, Intel Xeon).", "HSE06 band edges, in the primitive cell (12 atoms): 17 s on 32 vCPUs (AMD EPYC).", "r²SCAN band edges, in the primitive cell, 2 runs (12 atoms): 8 to 42 s each on 32 vCPUs (AMD EPYC).", "HSE06 relaxation, in the main cell, 36 runs: 7 to 40 s each on one H100.", "r²SCAN relaxation, in the large cell: 94 s on 32 vCPUs (AMD EPYC).", "r²SCAN relaxation, in the large cell, 6 runs: 8 to 25 s each on one H100.", "PBE0 relaxation, in the main cell, 7 runs: 7 to 17 s each on one H100.", "PBE0 band edges, in the primitive cell (12 atoms): 15 s on 32 vCPUs (AMD EPYC)."]}